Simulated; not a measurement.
{"formula": "GdCo2CmO6", "space_group": "Pmc2_1", "property": "electric field gradients and quadrupole couplings", "method": {"name": "r²SCAN+U (U = 2.3 eV on Co)", "program": "dft", "known_error": "In our tests on 74 crystals, none a known magnet or with a U, 83 quadrupole couplings lay typically 10% from the measured ones, but small ones can be far off, and in four salts with nearly degenerate d orbitals Fe's Mössbauer splittings were mostly 1.6 to 3 times too large."}, "notes": ["The gradients are for atoms at rest. Vzz is the tensor's principal value of largest size. A coupling is the size of eQVzz/h, for the isotope's tabulated quadrupole moment Q (Stone, IAEA, INDC(NDS)-0833, 2021). A site's number counts its element's sites in the structure's order.", "Spin–orbit coupling is left out, which can move the gradients at and beside Gd and Cm. In our tests it moved some heavy elements' by next to nothing, and Bi's in Bi₂Se₃ by over half.", "The gradient at Gd is less sure than the known error says: in our tests on three metals, Gd's was 0.4 to 1.6 times the measured one.", "The remaining notes are on the crystal's structure and ground state.", "Nearly all the compounds of Cm from which the hull is built are copies of like elements' compounds, so a missing competing phase is likelier than usual.", "In our tests on oxides, the gap in r²SCAN with a U missed measured ones by 0.5 eV on average, and was about as often too wide as too narrow.", "With spin–orbit coupling a gap in r²SCAN+U is usually too narrow, so it needn't be nearer the real one than the gap without.", "r²SCAN+U can choose the wrong magnetic order, or give one to a crystal that really has none."], "caution": "The crystal's structure or ground state is in some doubt; see the notes after the results.", "structure": {"cell": {"a": 7.508, "b": 5.288, "c": 5.409}, "sites": [["Gd", "2a", 0, 0.2373, 0], ["Co", "4c", 0.2475, 0.2503, 0.4457], ["Cm", "2b", 0.5, 0.2619, 0.895], ["O", "2a", 0, 0.3371, 0.4243], ["O", "2b", 0.5, 0.1703, 0.4613], ["O", "4c", 0.202, 0.0433, 0.7362], ["O", "4c", 0.2903, 0.4557, 0.1545]], "relaxed_in": "r²SCAN+U (U = 2.3 eV on Co)", "starting_structure": "a guess, made by putting other elements into another crystal's structure, with its cell estimated from like compounds, by learned potentials and a fit to DFT's volumes"}, "values": {"sites": {"Gd": {"Vzz_1e21_V_per_m2": -13.1, "asymmetry": 0.26, "isotope": "155Gd", "quadrupole_coupling_size_MHz": 402, "highest_NQR_line_MHz": 203}, "Co": {"Vzz_1e21_V_per_m2": 2.16, "asymmetry": 0.71, "Vzz_axis": "at 81° to its shortest bond (to O)", "isotope": "59Co", "quadrupole_coupling_size_MHz": 21.9, "highest_NQR_line_MHz": 4.45}, "Cm": {"Vzz_1e21_V_per_m2": null}, "O1": {"Vzz_1e21_V_per_m2": 9.61, "asymmetry": 0.19, "isotope": "17O", "quadrupole_coupling_size_MHz": 5.95, "highest_NQR_line_MHz": 1.77}, "O2": {"Vzz_1e21_V_per_m2": 9.42, "asymmetry": 0.14, "isotope": "17O", "quadrupole_coupling_size_MHz": 5.83, "highest_NQR_line_MHz": 1.74}, "O3": {"Vzz_1e21_V_per_m2": 9.24, "asymmetry": 0.07, "isotope": "17O", "quadrupole_coupling_size_MHz": 5.72, "highest_NQR_line_MHz": 1.72}, "O4": {"Vzz_1e21_V_per_m2": 9.26, "asymmetry": 0.1, "isotope": "17O", "quadrupole_coupling_size_MHz": 5.73, "highest_NQR_line_MHz": 1.72}}}, "ground_state": {"method": "r²SCAN+U", "program": "dft", "energy_above_hull_meV_per_atom": 21, "magnetic_order": "antiferromagnetic"}, "notes_on_the_results": {"notes": ["In 10²¹ V/m², Vzz comes out as −29.5 (asymmetry 0.43) at Cm. That isn't given as a value, since the f shell may be partly filled, and this calculation can't be relied on for which of its orbitals are filled.", "By Löwdin's projections, Co's d orbitals hold 7.20 electrons, and dxy + dx²−y² − (dxz + dyz)/2 − dz² is +0.07, with z along the axis of Vzz. These counts move charge from anions to cations, so they compare only between sites with like neighbours, and to about 0.03 electron. A positive imbalance makes Vzz more positive, but uneven p orbitals, which aren't counted, often outweigh it.", "The gradients are those of the magnetic state, whose order, uneven filling of the orbitals or slight distortion can give a site a gradient or an asymmetry that the structure's symmetry forbids. Where it makes a site's atoms differ, the largest is given. Vzz runs from +2.08 to +2.16 at Co. An NQR line leaves out the hyperfine field of that order, which would split it.", "The remaining notes are on the crystal's structure and ground state.", "One compound that might be among its lowest competing phases, Co₃Cm₄O₁₀ (structure by analogy, space group P2_1/c, with 68 atoms in its primitive cell), went uncalculated, so the energy above the hull may be too low."]}, "run_times": {"this_property": ["r²SCAN+U single point with electric field gradients (20 atoms, 200 k-points, spin-polarised): 3.6 min on 16 vCPUs (Intel Xeon).", "r²SCAN+U single point (20 atoms, 200 k-points, spin-polarised): 3.3 min on 16 vCPUs (Intel Xeon).", "Together these used 1.8 vCPU-hours."]}}